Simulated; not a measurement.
{"formula": "CaBe2As2", "space_group": "P-3m1", "property": "quasiparticle band gap", "method": {"name": "G₀W₀ from r²SCAN, without phonons or spin–orbit coupling, but for the values that name the coupling", "program": "dft", "known_error": "In our tests on 44 semiconductors without heavy atoms, none an oxide, G₀W₀ from r²SCAN missed the measured band gap by 0.15 eV on average, and was more often too wide."}, "notes": ["For the gap with spin–orbit coupling, each band edge is moved as the coupling moves it in r²SCAN.", "The DFT code gives the quasiparticle levels, and our own scripts extrapolate them in plane waves and k-points and interpolate them onto a denser mesh of k-points."], "structure": {"cell": {"a": 3.873, "c": 6.788}, "sites": [["Ca", "1a", 0, 0, 0], ["Be", "2d", "1/3", "2/3", 0.3766], ["As", "2d", "1/3", "2/3", 0.7193]], "relaxed_in": "r²SCAN", "starting_structure": "a calculated one from the Materials Project"}, "values": {"band_gap_eV": 1.72, "gap_type": "indirect", "valence_top_at": "Γ", "conduction_bottom_at": "M", "least_direct_gap_eV": 2.63, "least_direct_gap_at": "Γ", "numerical_error_eV": 0.06, "quasiparticle_weight_at_valence_top": 0.79, "quasiparticle_weight_at_conduction_bottom": 0.79, "gap_between_the_same_states_in_r²SCAN_eV": 0.97, "gap_between_the_same_states_with_bare_exchange_eV": 6.2, "band_gap_with_spin_orbit_eV": 1.61, "least_direct_gap_with_spin_orbit_eV": 2.52}, "ground_state": {"method": "r²SCAN", "program": "dft", "energy_above_hull_meV_per_atom": 0, "band_gap_eV": 0.97, "magnetic_order": "none"}, "notes_on_the_results": {"notes": ["On 144 k-points, with the screening and the empty bands cut off at 100 eV, G₀W₀'s gap is an unconverged 1.54 eV. Extrapolating the mesh, from 72 and 144 points, changes that by +0.02 eV. Extrapolating the basis, by runs with harder PAW files and cutoffs of up to 400 eV on a coarser mesh, and by a remainder that is fitted to higher cutoffs in small cells, changes it by +0.16 eV. The numerical error is about ±0.06 eV, mostly from the basis."]}, "run_times": {"this_property": ["G₀W₀@r²SCAN quasiparticle energies with their ground state, 6 runs (5 atoms): from 8 s (2×2×2 k-mesh, 222 bands, 100 eV screening cutoff) to 75 s (2×2×2 k-mesh, 1,626 bands, 400 eV screening cutoff) on 4 vCPUs (Intel Xeon), summing to 3.2 min.", "r²SCAN single point with band energies (5 atoms, 288 k-points, bands at 24 k-points): 5 s on 4 vCPUs (Intel Xeon).", "r²SCAN+SOC single point with band energies (5 atoms, 196 k-points, with a search for the band edges over many further k-points): 4 s on 16 vCPUs (AMD EPYC).", "Together these used 14 vCPU-minutes."]}}